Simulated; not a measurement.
{"formula": "Ba2Zn3InAl4", "space_group": "P-4m2", "property": "relaxed structure and formation energy", "method": {"name": "r²SCAN", "program": "dft", "known_error": "On alloys and other crystals with few anions or none in our tests, it missed measured formation enthalpies by 0.05 eV per atom and volumes by 1.5% on average. Its competing phases and elements may have used any of our builds. Put on one zero, their energies agreed within 0.13 meV per atom in nine of ten, but about one magnetic run in fifty ended in another state."}, "notes": ["A learned potential took the relaxation's first steps, and DFT finished it. No distortion of lower symmetry was looked for, except any that an order of spins or orbitals brings, so the crystal may be unstable against one.", "The hull is built from a list of measured and predicted phases of these elements, in the same method. Most of those were relaxed by a learned potential and then loosely by DFT, which in a few left the potential's cell as it was.", "The states at the Fermi level are averaged over about 0.1 eV.", "A label such as Zn1 counts that element's sites, in the structure's order.", "Our list of phases has no other structure of this formula, so none was compared."], "values": {"formation_energy_eV_per_atom": -0.288, "energy_above_hull_meV_per_atom": 46, "cohesive_energy_eV_per_atom": 2.81, "band_gap_eV": 0.0, "states_at_fermi_level_per_eV_per_atom": 0.38, "unenhanced_sommerfeld_coefficient_mJ_per_K2_per_mol_of_atoms": 0.89, "density_g_per_cm3": 4.94, "volume_Å3_per_atom": 23.32, "magnetic_order": "none", "dimensions_of_bonding": 3, "is_polar": false, "nearest_neighbours_Å": {"Zn–Al": 2.67, "In–Al": 2.76, "Ba–Al": 3.46}, "neighbours": {"Ba": "8 Al (4 at 3.46 and 4 at 3.59 Å), 6 Zn (4 at 3.48 and 2 at 3.67 Å) and 2 In at 3.67 Å", "Zn1": "4 Al at 2.76 Å, 4 In at 3.20 Å and 4 Ba at 3.67 Å [distorted cuboctahedron]", "Zn2": "5 Al (1 at 2.67 and 4 at 2.68 Å) and 4 Ba at 3.48 Å", "In": "4 Al at 2.76 Å, 4 Zn at 3.20 Å and 4 Ba at 3.67 Å [distorted cuboctahedron]", "Al1 and Al2": "4 Zn at 2.68 Å, 4 Al at 3.20 Å and 4 Ba at 3.59 Å [distorted cuboctahedron]", "Al3": "3 Zn (1 at 2.67 and 2 at 2.76 Å), 2 In at 2.76 Å and 4 Ba at 3.46 Å"}, "lowest_mixture_of_other_formulas": [{"formula": "BaZnAl3", "space_group": "I4mm", "share_of_atoms": 0.66, "formation_energy_eV_per_atom": -0.29, "structure_is_by_analogy": true}, {"formula": "BaIn2", "space_group": "Imma", "share_of_atoms": 0.15, "formation_energy_eV_per_atom": -0.655, "structure_is_from": "the Materials Project"}, {"formula": "BaZn13", "space_group": "Fm-3c", "share_of_atoms": 0.144, "formation_energy_eV_per_atom": -0.216, "structure_is_from": "the Materials Project"}, {"formula": "Ba2Zn9Al", "space_group": "C2", "share_of_atoms": 0.046, "formation_energy_eV_per_atom": -0.272, "structure_is_from": "our own calculations"}], "energy_above_that_mixture_meV_per_atom": 46}, "structure": {"cell": {"a": 4.531, "c": 11.356}, "sites": [["Ba", "2g", 0, 0.5, 0.2547], ["Zn", "1a", 0, 0, 0], ["Zn", "2g", 0, 0.5, 0.6258], ["In", "1b", 0.5, 0.5, 0], ["Al", "1c", 0.5, 0.5, 0.5], ["Al", "1d", 0, 0, 0.5], ["Al", "2g", 0, 0.5, 0.8607]], "relaxed_in": "r²SCAN", "before_relaxation": {"source": "a calculated one from the Alexandria database", "space_group": "P-4m2", "cell": {"a": 4.566, "c": 11.379}, "sites": [["Ba", "2g", 0, 0.5, 0.2551], ["Zn", "1a", 0, 0, 0], ["Zn", "2g", 0, 0.5, 0.6261], ["In", "1b", 0.5, 0.5, 0], ["Al", "1c", 0.5, 0.5, 0.5], ["Al", "1d", 0, 0, 0.5], ["Al", "2g", 0, 0.5, 0.8589]]}}, "notes_on_the_results": {"notes": ["The formation energy is relative to bcc Ba, hcp Zn, tetragonal In and fcc Al.", "No lower state came from starting with parallel spins."]}, "run_times": {"relaxation_and_ground_state": ["The learned potential PET-MAD, first guess at the structure, which DFT may not use (10 atoms): 13 s on 4 vCPUs (AMD EPYC).", "r²SCAN single point, 5 runs (10 atoms): from 10 s (128 k-points, light settings) to 20 s (384 k-points) on 4 vCPUs (AMD EPYC), summing to 79 s.", "r²SCAN relaxation (10 atoms, 192 k-points, 5 steps): 10 s on 16 vCPUs (AMD EPYC).", "r²SCAN single point with band energies (10 atoms, 196 k-points, bands at 93 k-points): 12 s on 16 vCPUs (AMD EPYC).", "Together these used 12 vCPU-minutes."]}}